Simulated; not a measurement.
{"formula": "Na2Pb(OH)6", "space_group": "R-3", "property": "effective masses", "method": {"name": "r²SCAN+rVV10 without spin–orbit coupling or phonons, as the bare bands' conductivity masses, averaged over each edge's carriers at 300 K", "program": "The DFT code and BoltzTraP2 26.3.1", "known_error": "We have no test on bands as narrow as its holes', whose masses depend strongly on the functional, and whose real carriers often hop as small polarons, while in our tests the electrons' masses of 12 semiconductors were 8% off HSE06's."}, "notes": ["A carrier's mass is the harmonic mean over directions.", "The distance to the next band is the least at one k-point, among the states within 0.1 eV of the edge.", "Coordinates of k are in the reciprocal axes of the conventional cell.", "The remaining notes are on the crystal's structure and ground state.", "The gap in r²SCAN+rVV10 is typically 20 to 30% too narrow, by our tests."], "caution": "Some of these results are doubtful; see the notes after them.", "values": {"electron_mass_mₑ": 0.55, "electron_masses_by_direction_mₑ": {"in the ab plane": 0.52, "along c": 0.63}, "electron_density_of_states_mass_mₑ": 0.54, "effective_density_of_conduction_states_at_300_K_per_cm3": 1e+19, "conduction_bottom_at": "Γ", "distance_to_the_next_conduction_band_eV": 4.5, "hole_mass_mₑ": 6.0, "hole_masses_by_direction_mₑ": {"in the ab plane": 5.1, "along c": 9.1}, "hole_density_of_states_mass_mₑ": 18, "effective_density_of_valence_states_at_300_K_per_cm3": 1.8e+21, "valence_top_at": "zone-boundary point k = (0, 0.5, 1)", "distance_to_the_next_valence_band_eV": 0.02}, "structure": {"cell": {"a": 5.957, "c": 14.011}, "sites": [["Na", "6c", 0, 0, 0.3324], ["Pb", "3a", 0, 0, 0], ["O", "18f", 0.002, 0.3101, 0.0836], ["H", "18f", 0.0419, 0.2874, 0.1486]], "relaxed_in": "r²SCAN+rVV10", "starting_structure": "a calculated one, made by putting other elements into a structure from the Materials Project or the Crystallography Open Database and relaxing it with the learned potential PET-OMat"}, "ground_state": {"method": "r²SCAN+rVV10", "program": "dft", "energy_above_hull_meV_per_atom": 0, "magnetic_order": "none"}, "notes_on_the_results": {"notes": ["HSE06 puts the valence top near k = (0.25, 0.25, 0), so the holes' masses may differ from these."]}, "run_times": {"this_property": ["r²SCAN+rVV10 single point with band energies, 5 runs (15 atoms, 4×4×4 k-mesh): from 7 s (bands at 305 k-points) to 10 s (bands at 320 k-points) on 16 vCPUs (Intel Xeon), summing to 43 s.", "r²SCAN+rVV10 single point with band energies (15 atoms, 4×4×4 k-mesh, bands at 1 k-point): 4 s on 4 vCPUs (Intel Xeon).", "BoltzTraP2, band interpolation and Boltzmann transport (15 atoms, 6 bands, 588 irreducible k-points): 9 s on 4 vCPUs (AMD EPYC).", "Together these used 12 vCPU-minutes."]}}